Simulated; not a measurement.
{"formula": "AgCrTiS4", "space_group": "Cm", "property": "orbital make-up of the electronic states", "method": {"name": "r²SCAN, with Löwdin's projections of the states", "program": "our DFT code", "known_error": "In our tests on 61 crystals, our DFT code and VASP agreed within 0.05 eV on a centre and 1 point on a share nine times in ten, but another choice of orbitals often changes a share by 10 to 60% of itself, and typically moves a centre by 0.1 eV, or by 0.3 for an early metal's d and 0.7 for a metal's p."}, "notes": ["Our DFT code projects the states on free atoms' orbitals, made orthogonal by Löwdin's method, and our own script averages over energy, so counts and shares are approximate.", "A shell's centre is the mean energy of the middle 80% of its filled states, over all its element's atoms, and its marks are the means around their 10% and 90% points. Its count includes its share of the bonds, so a formally empty shell has one too.", "The shares of the highest filled and the lowest empty state are means over any states that are degenerate with them. Those within 0.3 eV can differ, since a flatter band nearby can outweigh that state.", "The rest of the states lies in shells that aren't named, such as most elements' outer s, or in no orbital, as between the atoms. Most metals' empty p shells aren't projected on, so their neighbours' counts and shares take in part of that weight.", "The remaining notes are on the crystal's structure and ground state.", "r²SCAN can choose the wrong magnetic order, or give one to a crystal that really has none."], "caution": "The crystal's structure or ground state is in some doubt; see the notes after the results.", "structure": {"cell": {"a": 14.007, "b": 3.484, "c": 5.982, "beta": 114.79}, "sites": [["Ag", "2a", 0, 0, 0], ["Cr", "2a", 0.2523, 0, 0.2697], ["Ti", "2a", 0.7474, 0, 0.7314], ["S", "2a", 0.1362, 0, 0.48], ["S", "2a", 0.3532, 0, 0.0296], ["S", "2a", 0.6485, 0, -0.0042], ["S", "2a", 0.8617, 0, 0.5324]], "relaxed_in": "r²SCAN", "starting_structure": "a calculated one from the Materials Project"}, "values": {"filled_shells": {"Ag 4d": {"electrons_per_atom": 9.8, "centre_eV": -3.43, "lower_mark_eV": -4.7, "upper_mark_eV": -1.6}, "Cr 3d": {"electrons_per_atom": 4.7, "centre_eV": -2.28, "lower_mark_eV": -5.6, "upper_mark_eV": -0.7}, "Ti 3d": {"electrons_per_atom": 2.6, "centre_eV": -3.17, "lower_mark_eV": null, "upper_mark_eV": -1.0}, "S 3p": {"electrons_per_atom": 4.7, "centre_eV": -3.13, "lower_mark_eV": -5.1, "upper_mark_eV": -0.9}}, "shares_within_0.3_eV_of_the_valence_band_top_percent": {"S 3p": 68, "Ag 4d": 13, "Cr 3d": 9, "Ti 3d": 7, "the rest": 3}, "shares_within_0.3_eV_of_the_conduction_band_bottom_percent": {"Ti 3d": 72, "S 3p": 16, "Cr 3d": 3, "Ag 4d": 3, "the rest": 7}, "shares_of_the_highest_filled_state_percent": {"S 3p": 65, "Ag 4d": 18, "Ti 3d": 11, "Cr 3d": 2, "the rest": 4}, "shares_of_the_lowest_empty_state_percent": {"Ti 3d": 76, "S 3p": 11, "Cr 3d": 4, "Ag 4d": 2, "the rest": 6}}, "ground_state": {"method": "r²SCAN", "program": "our DFT code", "energy_above_hull_meV_per_atom": 13, "magnetic_order": "antiferromagnetic"}, "notes_on_the_results": {"notes": ["Part of Ti 3d lies far down, among the s bands, which pull its lower mark down to −8.1 eV, so that isn't given as a value.", "Energies are from the valence-band top, and states are counted down to −12 eV, or −17 for Cr 3d, Ti 3d and S 3p. A shell may have gaps between its marks, so its centre is a mean and needn't be a level. Weight in a distant band can pull a mark far out, and the centre too.", "The remaining notes are on the crystal's structure and ground state.", "Another structure of this formula, one from the Materials Project in space group I2_12_12_1, lies 9 meV per atom below the crystal.", "Without a U, the gap in r²SCAN of a compound with moments on an open d shell can be several times too narrow."]}, "run_times": {"this_property": ["Our DFT code, r²SCAN single point with density of states (14 atoms, 9×9×9 k-mesh, 17×17×17 k-mesh for the density of states, spin-polarised): 9.6 min on 16 vCPUs (AMD EPYC)."]}}